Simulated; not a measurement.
{"formula": "K2VPN4", "space_group": "I-4", "property": "electric field gradients and quadrupole couplings", "method": {"name": "r²SCAN", "program": "dft", "known_error": "In our tests on 74 crystals, 83 quadrupole couplings of various elements lay typically 10% from the measured ones, and within 25% four times in five, though small ones can be far off."}, "notes": ["The gradients are for atoms at rest. Vzz is the tensor's principal value of largest size. A coupling is the size of eQVzz/h, for the isotope's tabulated quadrupole moment Q (Stone, IAEA, INDC(NDS)-0833, 2021). A site's number counts its element's sites in the structure's order.", "The remaining notes are on the crystal's structure and ground state.", "The gap in r²SCAN is typically 20 to 30% too narrow, by our tests."], "structure": {"cell": {"a": 5.468, "c": 7.749}, "sites": [["K", "2a", 0, 0, 0], ["K", "2c", 0, 0.5, 0.25], ["V", "2b", 0, 0, 0.5], ["P", "2d", 0, 0.5, 0.75], ["N", "8g", 0.0621, 0.2624, 0.6307]], "relaxed_in": "r²SCAN", "starting_structure": "a calculated one from the Open Quantum Materials Database"}, "values": {"sites": {"K1": {"Vzz_1e21_V_per_m2": 0.83, "asymmetry": 0.0, "isotope": "39K", "quadrupole_coupling_size_MHz": 1.21, "highest_NQR_line_MHz": 0.603}, "K2": {"Vzz_1e21_V_per_m2": 0.8, "asymmetry": 0.0, "isotope": "39K", "quadrupole_coupling_size_MHz": 1.16, "highest_NQR_line_MHz": 0.582}, "V": {"Vzz_1e21_V_per_m2": -0.05, "asymmetry": 0.0, "Vzz_axis": "along c", "isotope": "51V", "quadrupole_coupling_size_MHz": 0.063, "highest_NQR_line_MHz": 0.014}, "P": {"Vzz_1e21_V_per_m2": 0.073, "asymmetry": 0.0}, "N": {"Vzz_1e21_V_per_m2": 2.35, "asymmetry": 0.23, "isotope": "14N", "quadrupole_coupling_size_MHz": 1.16, "highest_NQR_line_MHz": 0.936}}}, "ground_state": {"method": "r²SCAN", "program": "dft", "energy_above_hull_meV_per_atom": 0, "magnetic_order": "none"}, "notes_on_the_results": {"notes": ["By Löwdin's projections, V's d orbitals hold 3.50 electrons, and dxy + dx²−y² − (dxz + dyz)/2 − dz² is −0.03, with z along the axis of Vzz. These counts move charge from anions to cations, so they compare only between sites with like neighbours, and to about 0.03 electron. A positive imbalance makes Vzz more positive, but uneven p orbitals, which aren't counted, often outweigh it."]}, "run_times": {"this_property": ["r²SCAN single point with electric field gradients (8 atoms, 7×7×7 k-mesh): 14 s on 4 vCPUs (Intel Xeon).", "r²SCAN single point (8 atoms, 7×7×7 k-mesh): 19 s on 4 vCPUs (Intel Xeon).", "Together these used 2.2 vCPU-minutes."]}}